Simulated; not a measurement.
{"formula": "LaCoZn2Ga", "space_group": "P4/mmm", "property": "magnetic ordering temperature, exchange couplings and magnons", "method": {"name": "r²SCAN linear response, with a classical Monte Carlo", "program": "The DFT code and UppASD 6.0.2"}, "notes": ["The spins are turned slightly, with all the electrons free to relax, and the energy is mapped on E = −Σ J e·e over pairs of unit vectors, so a positive J favours parallel spins.", "The Curie–Weiss temperature is much rougher than an ordering temperature, and can have the wrong sign where couplings compete.", "A coupling's neighbours are the number of such pairs that an atom of its first site has, on average.", "The remaining notes are on the crystal's structure and ground state.", "r²SCAN puts the magnetic metals Cr, Fe and Co too low in energy beside many of their compounds, so one that has been made can seem unstable, most of all where that element is among its competing phases.", "r²SCAN can give a metal moments that are too large, or that the real one lacks, and can choose the wrong order."], "caution": "Some of these results are doubtful; see the notes after them.", "structure": {"cell": {"a": 4.606, "c": 4.52}, "sites": [["La", "1a", 0, 0, 0], ["Co", "1d", 0.5, 0.5, 0.5], ["Zn", "2e", 0, 0.5, 0.5], ["Ga", "1c", 0.5, 0.5, 0]], "relaxed_in": "r²SCAN", "starting_structure": "a calculated one from the Alexandria database"}, "values": {"curie_temperature_K": 84, "mean_field_temperature_K": 97, "curie_weiss_temperature_K": 97, "model_keeps_the_order": true, "magnon_bandwidth_meV": 111, "mean_spins_with_what_they_induce_μB": {"Co": 0.88}, "chief_couplings": [{"pair": "Co–Co", "distance_Å": 4.52, "neighbours": 2, "J_meV": 1.29}, {"pair": "Co–Co", "distance_Å": 6.45, "neighbours": 8, "J_meV": 1.99}, {"pair": "Co–Co", "distance_Å": 6.51, "neighbours": 4, "J_meV": 1.7}, {"pair": "Co–Co", "distance_Å": 7.93, "neighbours": 8, "J_meV": 0.51}, {"pair": "Co–Co", "distance_Å": 9.04, "neighbours": 2, "J_meV": -0.96}, {"pair": "Co–Co", "distance_Å": 9.21, "neighbours": 4, "J_meV": -0.52}, {"pair": "Co–Co", "distance_Å": 10.15, "neighbours": 8, "J_meV": -0.37}]}, "ground_state": {"method": "r²SCAN", "program": "dft", "energy_above_hull_meV_per_atom": 131, "magnetic_order": "ferromagnetic"}, "notes_on_the_results": {"notes": ["In this calculation it is a metal. The moment on La (0.17 μB) counts as induced, and not as a spin. Induced moments are by Hirshfeld's partitioning.", "All of one atom's couplings add up to: Co +25.1 meV. The model fades them out between 12 and 24 Å, and each sum is of the faded ones, though the chief couplings are given whole.", "In the model this order is stable against every small turn, so no spiral, canting or other order lies lower. But the DFT code, with all the couplings that its k-mesh gives and none faded out, warned that the order is unstable. So it is doubtful that the order holds, though the model keeps it.", "Moments this small change their size as they turn, which the model leaves out, so the temperatures may be wrong by a factor of two or more. Couplings that oppose this order cancel 33% of those that favour it. The Monte Carlo's figure is sensitive to errors in that share.", "The magnons are from linear spin-wave theory without anisotropy, and the stiffness D of ħω = Dq² is 562 meV Å², the geometric mean of three principal values that run from 440 to 630. That is an exchange stiffness A of 2.1 pJ/m. But the long waves depend too much on distant couplings for that to be given as a value. The higher magnons would be broadened by the electrons' spin flips. The model holds these small moments at a fixed size, so its magnons may be far off.", "The response is on a k-mesh of 972 points, with a smearing of 0.1 eV.", "A metal's distant couplings converge slowly. In our test on 142 metals of up to 16 atoms, by the force theorem, a k-mesh 1.5 times as fine, with the couplings faded out by 36 Å, changed the mean-field temperature by a median 1%. It changed those stiffnesses and magnon speeds that we would give as values by a median 3%, and one in ten by over 14%, and it reversed the order's stability against small turns in 9 of the metals."]}, "run_times": {"this_property": ["r²SCAN single point (5 atoms, 150 k-points, spin-polarised, light settings): 5 s on 4 vCPUs (AMD EPYC).", "r²SCAN single point with exchange couplings (5 atoms, 972 k-points, spin-polarised): 7.5 min on 4 vCPUs (Intel Xeon).", "UppASD, classical Heisenberg Monte Carlo temperature scan with the model's ground state and spin waves (1 spin and 309 couplings per cell, supercells of some thousands of spins): 4.3 min on 2 vCPUs (AMD EPYC).", "Together these used 39 vCPU-minutes."]}}